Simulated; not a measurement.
{"formula": "Pt2RhSe6", "space_group": "C2/m", "property": "relaxed structure and formation energy", "method": {"name": "r²SCAN+rVV10", "program": "dft", "known_error": "On layered crystals in our tests, it missed measured formation enthalpies by 0.08 eV per atom and volumes by 1.9% on average. Its competing phases and elements may have used any of our builds. Put on one zero, their energies agreed within 0.13 meV per atom in nine of ten, but about one magnetic run in fifty ended in another state."}, "notes": ["DFT took every step of the relaxation. No distortion of lower symmetry was looked for, except any that an order of spins or orbitals brings, so the crystal may be unstable against one.", "The values with spin–orbit coupling rest on a further run, with no atom moved. All the others leave it out.", "The hull is built from a list of measured and predicted phases of these elements, in the same method. Most of those were relaxed by a learned potential and then loosely by DFT, which in a few left the potential's cell as it was.", "In our tests the cohesive energies of 22 transition metals missed by 0.4 eV per atom on average, and a compound carries its elements' errors in proportion.", "The states at the Fermi level are averaged over about 0.1 eV.", "A label such as Se1 counts that element's sites, in the structure's order.", "The formation energy is relative to fcc Pt, fcc Rh and trigonal Se.", "Our list of phases has no other structure of this formula, so none was compared."], "caution": "Some of these results are doubtful; see the notes after them.", "values": {"formation_energy_eV_per_atom": -0.462, "energy_above_hull_meV_per_atom": 8, "cohesive_energy_eV_per_atom": 4.27, "band_gap_eV": 0.0, "states_at_fermi_level_per_eV_per_atom": 0.2, "unenhanced_sommerfeld_coefficient_mJ_per_K2_per_mol_of_atoms": 0.47, "density_g_per_cm3": 8.87, "volume_Å3_per_atom": 20.12, "magnetic_order": "none", "formation_energy_with_spin_orbit_eV_per_atom": -0.457, "band_gap_with_spin_orbit_eV": 0.0, "states_at_fermi_level_with_spin_orbit_per_eV_per_atom": 0.2, "dimensions_of_bonding": 2, "is_polar": false, "nearest_neighbours_Å": {"Rh–Se": 2.47, "Pt–Se": 2.51}, "neighbours": {"Pt": "6 Se (5 at 2.51 and 1 at 2.53 Å) [PtSe₆ octahedron, angles 83 to 97°]", "Rh": "6 Se (2 at 2.47 and 4 at 2.49 Å) [RhSe₆ octahedron, angles 83 to 97°]", "Se1": "1 Rh at 2.47 Å and 2 Pt at 2.51 Å", "Se2": "3 Pt (2 at 2.51 and 1 at 2.53 Å)", "Se3": "2 Rh at 2.49 Å and 1 Pt at 2.51 Å"}, "shortest_distances_of_other_pairs_Å": {"Pt–Pt": 3.72, "Rh–Rh": 3.72, "Pt–Rh": 3.72}, "lowest_mixture_of_other_formulas": [{"formula": "PtSe2", "space_group": "P-3m1", "share_of_atoms": 0.667, "formation_energy_eV_per_atom": -0.443, "structure_is_from": "the Materials Project"}, {"formula": "RhSe2", "space_group": "Pnma", "share_of_atoms": 0.333, "formation_energy_eV_per_atom": -0.525, "structure_is_from": "the Materials Project"}], "energy_above_that_mixture_meV_per_atom": 8}, "structure": {"cell": {"a": 11.959, "b": 3.717, "c": 8.178, "beta": 95.15}, "sites": [["Pt", "4i", 0.3333, 0, 0.6678], ["Rh", "2a", 0, 0, 0], ["Se", "4i", -0.0254, 0, 0.6967], ["Se", "4i", 0.3078, 0, 0.3573], ["Se", "4i", 0.3613, 0, 0.9757]], "relaxed_in": "r²SCAN+rVV10", "before_relaxation": {"source": "a calculated one from the Alexandria database", "space_group": "C2/m", "cell": {"a": 11.236, "b": 3.814, "c": 11.131, "beta": 119.34}, "sites": [["Pt", "4i", 0.3351, 0, 0.6673], ["Rh", "2a", 0, 0, 0], ["Se", "4i", 0.0041, 0, 0.7776], ["Se", "4i", 0.3336, 0, 0.4388], ["Se", "4i", 0.3353, 0, 0.8934]]}}, "notes_on_the_results": {"notes": ["The crystal's relaxation moved far from the starting structure.", "Through its 6 Se, Pt shares edges with 4 Pt and 2 Rh. Through its 6 Se, Rh shares edges with 4 Pt and 2 Rh.", "The strongest bonds, judged by their lengths, form layers, and the shortest contact between those is Se–Se at 3.24 Å.", "Started from a learned potential's guess instead, DFT relaxes the crystal into another form, which isn't clearly lower.", "No lower state came from starting with parallel spins."]}, "run_times": {"relaxation_and_ground_state": ["The learned potential PET-MAD, first guess at the structure, which DFT may not use (9 atoms): 11 s on 4 vCPUs (AMD EPYC).", "r²SCAN+rVV10 single point, 4 runs (9 atoms): from 15 s (48 k-points, spin-polarised) to 19 s (180 k-points, light settings) on 4 vCPUs (AMD EPYC), summing to 67 s.", "r²SCAN+rVV10 single point, 4 runs (9 atoms, spin-polarised, light settings): from 8 s (180 k-points) to 12 s (200 k-points) on 16 vCPUs (AMD EPYC), summing to 38 s.", "r²SCAN+rVV10 relaxation, 7 runs (9 atoms): from 11 s (100 k-points, 5 steps) to 23 s (540 k-points, 4 steps) on 16 vCPUs, summing to 2.0 min.", "r²SCAN+rVV10 single point with band energies (9 atoms, 288 k-points, bands at 314 k-points): 13 s on 16 vCPUs (AMD EPYC).", "r²SCAN+rVV10 single point with density of states (9 atoms, 108 k-points, 864-point k-mesh for the density of states): 11 s on 16 vCPUs (AMD EPYC).", "r²SCAN+rVV10+SOC single point with density of states (9 atoms, 108 k-points, 864-point k-mesh for the density of states): 42 s on 16 vCPUs (AMD EPYC).", "Together these used 65 vCPU-minutes."]}}